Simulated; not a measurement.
{"formula": "Ti3Fe2Rh", "space_group": "P4/mmm", "property": "magnetic ground state among collinear orders", "method": {"name": "r²SCAN", "program": "dft", "known_error": "On metals of V to Ni other than oxides and halides in our tests, it told rightly whether a magnet has a net moment or is an antiferromagnet in 82 of 96, made strong magnets' net moments 14% too large on average, and gave moments to 13 of 22 that have no magnetic order. Its competing phases and elements may have used any of our builds. Put on one zero, their energies agreed within 0.13 meV per atom in nine of ten, but about one magnetic run in fifty ended in another state."}, "notes": ["The moments are spins alone, and a site's is that within a sphere whose radius is about 0.4 of its atom's shortest bond.", "A label such as Ti1 counts that element's sites, in the structure's order.", "The polarisation is averaged over about 0.1 eV.", "Moments that are too large can reverse the polarisation's sign, as they do in iron.", "In our tests r²SCAN made most magnetic metals' net moments too large, a few by over half. A weak moment can be several times too large, and even a large one may not be real."], "caution": "Some of these results are doubtful; see the notes after them.", "values": {"magnetic_order": "ferrimagnetic", "kind_of_order_is_decided_in_this_method": true, "net_moment_μB_per_formula_unit": 0.86, "magnetisation_T": 0.12, "site_moments_μB": {"Ti1": -0.71, "Ti2": -0.46, "Fe": 1.61, "Rh": 0.12}, "spin_polarisation_at_fermi_level_percent": 39, "list_of_orders": [{"order": "the ground state's order (spins opposed in all of the Fe–Ti1 pairs at 2.61 Å, none of the Fe–Fe pairs at 3.01 Å, none at 3.04 Å and none at 6.09 Å)", "energy_meV_per_magnetic_atom": 0}, {"order": "spins opposed in all of the Fe–Ti1 pairs at 2.61 Å, none of the Fe–Fe pairs at 3.01 Å, none at 3.04 Å and all at 6.09 Å", "energy_meV_per_magnetic_atom": 24}, {"order": "spins opposed in none of the Fe–Fe pairs at 3.01 Å, all at 3.04 Å and none at 6.09 Å (no moment on Ti)", "energy_meV_per_magnetic_atom": 56}]}, "structure": {"cell": {"a": 3.006, "c": 9.128}, "sites": [["Ti", "1a", 0, 0, 0], ["Ti", "2g", 0, 0, 0.321], ["Fe", "2h", 0.5, 0.5, 0.1665], ["Rh", "1d", 0.5, 0.5, 0.5]], "relaxed_in": "r²SCAN", "starting_structure": "a calculated one from the Alexandria database"}, "ground_state": {"method": "r²SCAN", "program": "dft", "energy_above_hull_meV_per_atom": 0}, "notes_on_the_results": {"notes": ["By their coarse meshes of k-points, the list's energies can be several meV off.", "This is the lowest state found from 21 collinear starts. The list's distances and energies, per Fe, are from rougher runs with fewer k-points, on the structure relaxed from parallel spins. Some spins of a parallel start turned over by themselves, so there is no relaxed parallel state to compare with. The list leaves out further states, from +57 up."]}}